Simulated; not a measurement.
{"formula": "C30H34", "space_group": "P-1", "property": "band gap under pressure", "method": {"name": "r²SCAN+rVV10, from cells of slightly less and more volume with the shape and atoms relaxed, at 0 K", "program": "dft", "known_error": "In our tests of r²SCAN on nine mostly stiff crystals without moments, the gap's dE/d ln V was on average 1.0 eV from the measured one and its dE/dP 7 meV per GPa, though a soft crystal's error per GPa can be many times that."}, "notes": ["Its molecules, chains or layers are only weakly bound to one another, so the modulus, and any slope per GPa, is rough."], "caution": "The crystal's structure or ground state is in some doubt; see the notes after the results.", "structure": {"cell": {"a": 4.638, "b": 10.174, "c": 11.679, "alpha": 84.05, "beta": 80.97, "gamma": 86.05}, "sites": [["C", "2i", 0.0194, 0.2803, 0.2042], ["C", "2i", 0.0326, 0.0305, 0.733], ["C", "2i", 0.0757, 0.5396, 0.6553], ["C", "2i", 0.1243, 0.8132, 0.8561], ["C", "2i", 0.1233, 0.1638, 0.5376], ["C", "2i", 0.1545, 0.9467, 0.8282], ["C", "2i", 0.1965, 0.6561, 0.7008], ["C", "2i", 0.2603, 0.0712, 0.6275], ["C", "2i", 0.278, 0.7712, 0.9551], ["C", "2i", 0.3142, 0.6532, 0.0208], ["C", "2i", 0.3289, 0.9942, 0.9084], ["C", "2i", 0.4032, 0.8845, 0.9839], ["C", "2i", 0.3899, 0.243, 0.8606], ["C", "2i", 0.43, 0.1176, 0.9246], ["C", "2i", 0.4835, 0.6479, 0.1129], ["H", "2i", 0.0182, 0.462, 0.7257], ["H", "2i", 0.0534, 0.8831, 0.492], ["H", "2i", 0.0781, 0.8797, 0.233], ["H", "2i", 0.0291, 0.2545, 0.5747], ["H", "2i", 0.1217, 0.4302, 0.3832], ["H", "2i", 0.1365, 0.0219, 0.2966], ["H", "2i", 0.1117, 0.3589, 0.1402], ["H", "2i", 0.204, 0.2306, 0.2423], ["H", "2i", 0.2349, 0.4962, 0.5884], ["H", "2i", 0.218, 0.564, 1.0042], ["H", "2i", 0.2583, 0.7322, 0.6293], ["H", "2i", 0.2819, 0.1923, 0.461], ["H", "2i", 0.2598, 0.2531, 0.7906], ["H", "2i", 0.3596, 0.9819, 0.5891], ["H", "2i", 0.3979, 0.6242, 0.736], ["H", "2i", 0.4387, 0.1185, 0.6556], ["H", "2i", 0.5144, 0.5539, 0.1636]], "relaxed_in": "r²SCAN+rVV10", "starting_structure": "a measured one from the Crystallography Open Database"}, "values": {"gap_slope_with_pressure_meV_per_GPa": -215, "gap_slope_with_log_volume_eV": 1.99, "least_direct_gap_slope_with_log_volume_eV": 1.99, "hydrostatic_bulk_modulus_GPa": 9.2}, "ground_state": {"method": "r²SCAN+rVV10", "program": "dft", "energy_above_hull_meV_per_atom": 104, "band_gap_eV": 0.92, "magnetic_order": "none"}, "notes_on_the_results": {"notes": ["With 2% less and more volume (steps of 0.02 in ln V), and the shape and atoms relaxed, the pressure changes by +0.20 and −0.17 GPa, which is a bulk modulus of 9.2 GPa. Each 1% of volume changes a by 0.53%, b by 0.38% and c by 0.09%, and the angles too.", "The r²SCAN+rVV10 gap changes by −41 meV when squeezed and by +39 meV when stretched, so dE/d ln V is 1.99 eV and dE/dP is −215.0 meV per GPa.", "The gap stays direct, so the least direct gap has nearly the same slope.", "The remaining notes are on the crystal's structure and ground state.", "Its volume ends 9% smaller than in the measured structure from which it began. The calculation leaves out thermal and zero-point expansion.", "In our tests on crystals of molecules, so narrow a gap in r²SCAN+rVV10 was typically 25 to 40% narrower than HSE06's, which may itself be too narrow."]}, "run_times": {"this_property": ["r²SCAN+rVV10 relaxation in a fixed cell, 11 runs (64 atoms, 84 k-points): from 18 s (4 steps) to 2.8 min (10 steps) on 16 vCPUs, summing to 16 min.", "r²SCAN+rVV10 single point with band energies, 3 runs (64 atoms, bands at 36 k-points): from 25 s (48 k-points) to 39 s (56 k-points) on 16 vCPUs (Intel Xeon), summing to 91 s.", "Together these used 4.7 vCPU-hours."]}}